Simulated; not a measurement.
{"molecule": "MoH4", "what": "The cross section and rate for the ionisation of molybdenum tetrahydride by electrons, with its polarisability, in the gas", "formula": "H4Mo", "about": "Each species is calculated as one molecule in vacuum, in its lowest form found. Molecules are chosen to fill series, and some have never been made.", "series": ["The ions of MH4, in the gas", "The ions of MoX4, in the gas", "The ions of MoHₙ, in the gas", "The ions of MoH₄₋ₙFₙ, in the gas", "The ions of MoH₄₋ₙClₙ, in the gas"], "method": {"structure": "The lowest form found of the neutral, a triplet, from starts that the learned potential OrbMol-v2 proposed. It was relaxed in ωB97X-D3(BJ), in PySCF.", "cross_section": "The binary-encounter-Bethe (BEB) model of Kim and Rudd (Phys. Rev. A 50, 3954), a formula with no fitted constant, on the binding and kinetic energies of Hartree–Fock orbitals from PySCF 2.15.1. Those are in def2-TZVP. The level with the largest share (100%) of the orbital that ωB97X-D3(BJ)'s ion lacks is moved to ωB97M-V's vertical ionisation energy, as is any that lies above that, and the others keep Hartree–Fock's energies, which are often too deep. The rates depend strongly on those levels, so they're rougher than the peak. It's the total over all the ions that a collision gives, but leaves out excitation followed by autoionisation. Orbitals of like energies are listed together. Atoms beyond Ne have that basis uncontracted, and SBKJC core potentials, after Huo and Kim (Chem. Phys. Lett. 319, 576). Ionisation from those cores is left out.", "on_G₀W₀'s_levels": "The same sum, on ωB97X-D3(BJ)'s orbitals in that basis, with their binding energies from PySCF's G₀W₀ (density-fitted, by analytic continuation), and with no level moved. Each estimates a band of the photoelectron spectrum, without spin–orbit coupling, though beyond about 20 eV a real band often breaks up into satellites. Levels that DFT puts deeper than 40 eV only keep DFT's energies, and are marked so. A level's make-up is Löwdin's, in the free atoms' orbitals. Each spin has levels of its own, which only roughly stand for the ion's multiplets.", "dipole_and_polarisability": "ωB97M-V without its VV10 term, in PySCF, with all electrons in x2c-TZVPPall and diffuse functions. The polarisability is the electronic part alone, from the dipole in small static fields."}, "checks_against_measurements": ["On 1 measured peak cross section of a transition metal's compound, BEB on Hartree–Fock's levels is off by 0.30 Å² (2.0%), but that is too few to judge. BEB on G₀W₀'s levels is off by 9.7%.", "The rates, and the cross sections away from the peak, aren't checked.", "On 23 measured first photoelectron bands of transition metals' compounds (mostly closed shells), G₀W₀ is off by a mean of 0.25 eV (2.6%) and at most 0.7 eV, which passes the limit of 5% that was set beforehand. Their deeper levels aren't checked.", "On 16 measured polarisabilities (of hydrides, halides, three metallocenes and OsO4), ωB97M-V is off by a mean of 0.31 Å³ (3.6%), which passes the limit of 6% that was set beforehand, as do its trends. It had no case like this one, so this counts as unchecked."], "vertical_ionisation_energy_eV": {"ωB97M-V": 9.39, "PBE0-D3(BJ)": 9.46, "r²SCAN-D4": 9.52, "B2GP-PLYP-D3(BJ)": 9.41, "CCSD(T)": 9.36}, "Hartree–Fock_orbitals_[binding_eV,kinetic_eV,electrons]": [[12.3, 55.4, 2, "moved to the ionisation energy"], [12.5, 23.5, 3], [12.6, 13.9, 1], [12.7, 29.7, 3], [13.1, 13.9, 1], [49.2, 50.7, 3], [53.7, 49.9, 3], [81.2, 33.2, 1], [84.6, 32.7, 1]], "BEB_cross_section_Å²": {"10 eV": 0.063, "12 eV": 0.283, "15 eV": 1.42, "20 eV": 3.38, "30 eV": 5.62, "50 eV": 6.98, "70 eV": 7.14, "100 eV": 6.8, "200 eV": 5.28, "500 eV": 3.07, "1000 eV": 1.85}, "its_peak": {"eV": 66, "Å²": 7.15}, "BEB_rate_coefficient_for_Maxwellian_electrons_m³_per_s": {"kT = 2 eV": {"value": 2.2e-16, "with_the_methods'_highest_and_lowest_ionisation_energies": [2.1e-16, 2.2e-16]}, "kT = 3 eV": {"value": 1.8e-15, "with_the_methods'_highest_and_lowest_ionisation_energies": [1.8e-15, 1.8e-15]}, "kT = 5 eV": {"value": 1.2e-14, "with_the_methods'_highest_and_lowest_ionisation_energies": [1.2e-14, 1.2e-14]}, "kT = 10 eV": {"value": 5.7e-14, "with_the_methods'_highest_and_lowest_ionisation_energies": [5.6e-14, 5.7e-14]}}, "on_G₀W₀'s_levels": {"G₀W₀_levels_[binding_eV,kinetic_eV,electrons,make-up]": [[9.5, 52.7, 2, "99% Mo 4d"], [11.6, 27.1, 3, "59% H 1s, 38% Mo 4d"], [11.9, 29.8, 3, "52% H 1s, 45% Mo 4d"], [12.2, 13.9, 2, "67% H 1s, 30% Mo 5s"], [44.8, 50.4, 3, "98% Mo 4p", "DFT's"], [46.6, 50.1, 3, "98% Mo 4p", "DFT's"], [72.2, 33.3, 1, "97% Mo 4s", "DFT's"], [73.6, 33.1, 1, "97% Mo 4s", "DFT's"]], "BEB_cross_section_Å²": {"10 eV": 0.0489, "12 eV": 0.335, "15 eV": 1.84, "20 eV": 3.92, "30 eV": 6.21, "50 eV": 7.58, "70 eV": 7.72, "100 eV": 7.33, "200 eV": 5.67, "500 eV": 3.27, "1000 eV": 1.97}, "its_peak": {"eV": 64, "Å²": 7.74}, "BEB_rate_coefficient_for_Maxwellian_electrons_m³_per_s": {"kT = 2 eV": 2.7e-16, "kT = 3 eV": 2.2e-15, "kT = 5 eV": 1.4e-14, "kT = 10 eV": 6.4e-14}, "agreement": "Its first level, at 9.53 eV, is 1% above ωB97M-V's vertical ionisation energy. Its peak is 8% above that on Hartree–Fock's levels, and its rate at kT = 3 eV is 22% above theirs."}, "in_ωB97M-V": {"dipole_moment_D": 0.01, "mean_polarisability_Å³": 7.34}, "atoms_in_ωB97X-D3(BJ)_Å": "Mo 0.000 0.000 0.000; H -0.101 1.378 -0.968; H -0.894 0.234 1.411; H 1.613 -0.294 0.397; H -0.621 -1.322 -0.844", "run_times": ["ωB97X-D3(BJ) relaxations of a neutral species, with its vibrations, and its single points in four functionals and with spin–orbit coupling, and its ions at that structure, its Hartree–Fock orbitals and its dipole in small fields, in PySCF (5 atoms): 164 s on 4 vCPUs (AMD EPYC).", "ωB97X-D3(BJ) single points of a neutral and its cation, with the neutral's Hartree–Fock orbitals and G0W0 levels, in PySCF (5 atoms): 17 s on 4 vCPUs (Intel Xeon)."]}